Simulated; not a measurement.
{"formula": "Co3Al2Si", "space_group": "P4/mmm", "property": "surface energy and work function", "of": {"face": "(1 0 3)", "termination": "Co3Al2Si, with Co3Al2Si at 1.99 Å beneath it as cut"}, "method": {"name": "r²SCAN on a slab", "program": "dft", "known_error": "In our r²SCAN tests on four faces of Fe and Ni, work functions were 0.25 to 1.0 eV too low, and Fe's mean surface energy matched measurement; other magnets' are untested."}, "notes": ["The slab was started in the crystal's magnetic order, and no other was tried at the face.", "The surface stress is rough: in our test on one face of a metal, it went from 0.8 to 1.9 N/m with the mesh and the thickness.", "The moments are sizes, for each element's outermost atoms, however deep those lie. Each is within a sphere whose radius is about 0.4 of its atom's shortest bond, so a change in that bond at the face changes the value by that alone.", "The cut breaks 24.0 Co–Al (2.43 to 2.49 Å), 12.0 Co–Co (2.60 to 2.79 Å), 12.0 Co–Si (2.36 Å), 9.0 Al–Al (2.79 to 2.85 Å) and 6.0 Al–Si (2.82 Å) bonds per nm², for the two new faces together.", "The slab is bare and stoichiometric. A learned potential (PET-OMat) chose its cut and starting positions, from which r²SCAN relaxed it. A reconstruction may have been missed, and no other thickness was tried.", "The remaining notes are on the crystal's structure and ground state.", "r²SCAN puts the magnetic metals Cr, Fe and Co too low in energy beside many of their compounds, so one that has been made can seem unstable, most of all where that element is among its competing phases.", "r²SCAN can give a metal moments that are too large, or that the real one lacks, and can choose the wrong order."], "values": {"surface_energy_J_per_m2": 2.07, "work_function_eV": 4.84, "tensile_surface_stress_averaged_over_directions_N_per_m": 2.9, "outer_atoms_move_out_from_slab_middle_A": {"Co": {"least": -0.09, "greatest": 0.03}, "Al": 0.06, "Si": -0.05}, "moment_within_spheres_of_topmost_atoms_μB": {"Co": 0.99}, "their_moment_within_spheres_in_the_crystal_μB": {"Co": 0.69}}, "structure": {"cell": {"a": 2.793, "c": 8.479}, "sites": [["Co", "1a", 0, 0, 0], ["Co", "2g", 0, 0, 0.3467], ["Al", "2h", 0.5, 0.5, 0.1679], ["Si", "1d", 0.5, 0.5, 0.5]], "relaxed_in": "r²SCAN", "starting_structure": "a calculated one from the Alexandria database", "slab": {"atoms": 36, "thickness_A": 11.9, "surface_cell": {"a": 2.79, "b": 11.92, "gamma": 90.0}}}, "ground_state": {"method": "r²SCAN", "program": "dft", "energy_above_hull_meV_per_atom": 10, "magnetic_order": "ferromagnetic"}, "run_times": {"this_property": ["The learned potential PET-OMat, first guess at the structure, which DFT may not use (6 atoms): 12 s on 4 vCPUs (AMD EPYC).", "The learned potential PET-OMat, screening and relaxations of candidate slabs, 3 runs (at most 96 atoms): from 30 s (1 face) to 1.7 min (14 faces) on 16 vCPUs, summing to 3.0 min.", "r²SCAN relaxation in a fixed cell (36 atoms, 52 k-points, spin-polarised, cell with vacuum, 6 steps): 6 s on one H100 GPU.", "r²SCAN single point (36 atoms, 100 k-points, spin-polarised, cell with vacuum): 2.0 min on 16 vCPUs (AMD EPYC).", "r²SCAN single point (6 atoms, 3,300 k-points, spin-polarised): 90 s on 4 vCPUs (Intel Xeon Platinum 8259CL).", "r²SCAN relaxation in a fixed cell, 3 runs (spin-polarised, cell with vacuum): from 20 s (12 atoms, 169 k-points, 5 steps) to 1.9 min (48 atoms, 35 k-points, 6 steps) on 16 vCPUs (AMD EPYC), summing to 2.9 min.", "r²SCAN single point, 6 runs (spin-polarised): from 12 s (6 atoms, 3,200 k-points) to 98 s (48 atoms, 70 k-points, cell with vacuum) on 16 vCPUs (AMD EPYC), summing to 3.7 min.", "Together these used 3.2 vCPU-hours and 6 s of an H100.", "These runs were for 4 cuts of its faces together."]}}